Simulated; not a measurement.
{"formula": "Na4Ti5O12", "space_group": "C2/m", "property": "band gap", "method": {"name": "HSE06, without phonons or spin–orbit coupling, but for the values that name the coupling", "program": "dft"}, "notes": ["HSE06's band edges were sought on its k-mesh, at points where the ground state's bands lie at or near their edges, and where its own levels pointed to a narrower gap. So a place that symmetry doesn't fix is usually taken from those bands, and is only rough.", "Coordinates of k are in the reciprocal axes of the conventional cell."], "caution": "The crystal's structure or ground state is in some doubt; see the notes after the results.", "structure": {"cell": {"a": 26.535, "b": 2.957, "c": 6.245, "beta": 94.55}, "sites": [["Na", "4i", 0.0803, 0, 0.3849], ["Na", "4i", 0.1919, 0, 0.6006], ["Ti", "2a", 0, 0, 0], ["Ti", "4i", 0.2074, 0, 0.1077], ["Ti", "4i", 0.4034, 0, 0.1467], ["O", "4i", 0.0486, 0, 0.7784], ["O", "4i", 0.1351, 0, 0.0127], ["O", "4i", 0.282, 0, 0.1106], ["O", "4i", 0.2932, 0, 0.7004], ["O", "4i", 0.3768, 0, 0.3882], ["O", "4i", 0.4592, 0, 0.8703]], "relaxed_in": "r²SCAN", "starting_structure": "a calculated one from the Open Quantum Materials Database"}, "values": {"band_gap_eV": 4.57, "gap_type": "indirect", "valence_top_at": "near k = (0, 0.13, 0.48)", "conduction_bottom_at": "zone-boundary point k = (1, 0, 0)", "least_direct_gap_eV": 4.65, "least_direct_gap_at": "near k = (0.29, 0, −0.29)", "band_gap_with_spin_orbit_eV": 4.57}, "ground_state": {"method": "r²SCAN", "program": "dft", "energy_above_hull_meV_per_atom": 19, "band_gap_eV": 3.37, "magnetic_order": "none"}, "notes_on_the_results": {"notes": ["Spin–orbit coupling doesn't change the gap in r²SCAN on this structure, and so is taken not to change HSE06's.", "The remaining notes are on the crystal's structure and ground state.", "The crystal lies 19 meV per atom above another structure of this formula, one from the Materials Project in space group P-3."], "on_the_method": {"known_error": "In our tests on 35 oxides of early transition metals to which it gave over 4 eV, HSE06's gap was always wider than the measured one, mostly an edge of absorption, by 1.0 eV on average."}}, "run_times": {"this_property": ["HSE06 single point with band energies (21 atoms, 49 k-points, bands at 8 k-points): 48 s on 16 vCPUs (AMD EPYC).", "r²SCAN+SOC single point with band energies (21 atoms, 60 k-points, with a search for the band edges over many further k-points): 16 s on 16 vCPUs (AMD EPYC).", "Together these used 17 vCPU-minutes.", "Of these, the runs added for a study of the band edges with spin–orbit coupling (methods run: r²SCAN+SOC) used 4.3 vCPU-minutes.", "A calculation may also rest on runs that weren't added for it."]}}